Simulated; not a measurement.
{"material": "Ir(001) on Pd₂Si(10−11) (Fe₂P structure)", "family": "metal films on silicides and a germanide", "design": {"metal": "Ir(001)", "substrate": "Pd2Si(10-11)"}, "interface": "Ir(001) on Pd₂Si(10−11) (Fe₂P structure)", "metal_structure": "fcc", "model": "A clean film on a clean face, at 0 K. It is strained to a common cell with at least six of its atoms to a layer, and never to a smaller one or a multiple of that, even where the two lattices match, so it usually meets the face at many different sites. The work of adhesion is the work to part them, or twice the metal's surface energy if that is less. The contact angle follows from it by the Young–Dupré equation.", "method": "r²SCAN+rVV10 with PAW at 450 eV, in the DFT code. The learned potential PET-MAD searched for the face's reconstruction and the film's placing, and DFT relaxed the lowest that it found, with the ceramic's lower half held and the film's outer layers rigid. There is no dipole correction. Each material's crystal and surface energy, and an insulator's band edges, were calculated once beforehand, and aren't among this design's timed runs.", "check_against_measurements": {"summary": "No measurement of wetting was found for these crystals, so the values are unchecked. On insulating oxides and halides, the same method's changes were 0.73 J/m² off, against 0.84 for predicting none.", "properties": {}}, "work_of_adhesion_J_per_m2": 3.84, "work_to_part_J_per_m2": 3.84, "work_to_part_before_sides_relax_J_per_m2": 4.93, "work_to_part_by_PET_MAD_J_per_m2": 3.03, "given_back_as_sides_relax_J_per_m2": {"film": 0.1, "ceramic": 0.99}, "contact_angle_degrees": 85, "metal_surface_energy_J_per_m2": 3.55, "ceramic_surface_energy_mean_of_both_faces_J_per_m2": 1.93, "first_layer_above_highest_ceramic_atom_angstrom": 1.56, "first_layer_to_nearest_ceramic_atom": {"Ir–Pd": {"least_angstrom": 2.55, "mean_angstrom": 2.74, "film_atoms": 18, "film_atoms_near_the_least": 16, "near_means_within_angstrom": 0.35}, "Ir–Si": {"least_angstrom": 2.38, "mean_angstrom": 2.59, "film_atoms": 18, "film_atoms_near_the_least": 15, "near_means_within_angstrom": 0.35}}, "in_the_top_angstrom_of_a_cell_of_the_bare_face": "2 Pd and 2 Si", "area_angstrom2": 127.7, "film_principal_strains": [0.0147, -0.049], "angle_as_laid_between_film_shortest_in_plane_bond_and_face_shortest_repeat_degrees": 16.2, "k_mesh": [4, 2, 1], "crystals": ["Pd₂Si is indexed in P-62m, with a = 6.460 Å, c = 3.479 Å, as DFT relaxed it. It started from the Crystallography Open Database's entry 9017376, which PET-MAD relaxed first."], "structure_relaxed_by_PET_MAD": {"cell_angstrom": [[-4.493, 5.801, 0.0], [-13.025, -11.601, 0.0], [0.0, 0.0, 26.748]], "elements": ["Pd", "Pd", "Pd", "Pd", "Pd", "Pd", "Pd", "Pd", "Pd", "Si", "Si", "Si", "Pd", "Pd", "Pd", "Si", "Si", "Si", "Si", "Si", "Si", "Pd", "Pd", "Pd", "Pd", "Pd", "Pd", "Pd", "Pd", "Pd", "Pd", "Pd", "Pd", "Pd", "Pd", "Pd", "Si", "Si", "Si", "Pd", "Pd", "Pd", "Si", "Si", "Si", "Si", "Si", "Si", "Pd", "Pd", "Pd", "Pd", "Pd", "Pd", "Pd", "Pd", "Pd", "Pd", "Pd", "Pd", "Pd", "Pd", "Pd", "Si", "Si", "Si", "Pd", "Pd", "Pd", "Si", "Si", "Si", "Si", "Si", "Si", "Pd", "Pd", "Pd", "Pd", "Pd", "Pd", "Ir", "Ir", "Ir", "Ir", "Ir", "Ir", "Ir", "Ir", "Ir", "Ir", "Ir", "Ir", "Ir", "Ir", "Ir", "Ir", "Ir", "Ir", "Ir", "Ir", "Ir", "Ir", "Ir", "Ir", "Ir", "Ir", "Ir", "Ir", "Ir", "Ir", "Ir", "Ir", "Ir", "Ir", "Ir", "Ir", "Ir", "Ir", "Ir", "Ir", "Ir", "Ir", "Ir", "Ir", "Ir", "Ir", "Ir", "Ir", "Ir", "Ir", "Ir", "Ir", "Ir", "Ir", "Ir", "Ir", "Ir", "Ir", "Ir", "Ir", "Ir", "Ir", "Ir", "Ir", "Ir", "Ir", "Ir", "Ir", "Ir", "Ir", "Ir", "Ir"], "positions_angstrom": [[-10.584, -0.358, 5.5], [-13.428, -6.158, 5.5], [-3.247, -0.358, 5.5], [-15.764, -4.524, 5.825], [-5.583, 1.277, 5.825], [-8.427, -4.524, 5.825], [-11.185, -4.386, 6.166], [-14.029, -10.186, 6.166], [-8.341, 1.415, 6.166], [-9.874, -2.426, 6.376], [-12.718, -8.227, 6.376], [-7.03, 3.374, 6.376], [-12.352, -1.913, 6.878], [-15.196, -7.713, 6.878], [-5.015, -1.913, 6.878], [-13.469, -4.127, 6.707], [-3.288, 1.673, 6.707], [-6.132, -4.127, 6.707], [-9.772, -5.986, 7.255], [-17.109, -5.986, 7.255], [-6.928, -0.186, 7.255], [-10.565, -8.22, 7.457], [-4.877, 3.381, 7.457], [-7.721, -2.42, 7.457], [-9.458, -0.333, 8.05], [-12.302, -6.134, 8.05], [-2.121, -0.333, 8.05], [-15.016, -5.309, 8.306], [-4.834, 0.491, 8.306], [-7.678, -5.309, 8.306], [-10.018, -3.676, 8.591], [-12.862, -9.477, 8.591], [-7.174, 2.124, 8.591], [-12.799, -3.565, 9.062], [-2.618, 2.236, 9.062], [-5.462, -3.565, 9.062], [-11.46, -1.576, 9.264], [-14.304, -7.376, 9.264], [-4.123, -1.576, 9.264], [-9.658, -6.851, 9.687], [-3.924, 4.708, 9.6], [-6.706, -1.143, 9.863], [-10.658, -9.062, 9.805], [-5.01, 2.376, 9.749], [-7.806, -3.338, 9.875], [-11.51, -5.218, 10.376], [-1.365, 0.494, 10.246], [-8.654, 0.531, 10.315], [-9.462, -1.726, 10.7], [-12.377, -7.472, 10.71], [-2.149, -1.809, 10.571], [-13.954, -5.171, 11.069], [-3.881, 0.37, 10.867], [-6.581, -5.25, 10.898], [-12.221, -10.32, 10.981], [-6.596, 1.241, 11.346], [-9.38, -4.564, 11.265], [-11.72, -3.226, 11.957], [-14.622, -9.245, 11.737], [-4.526, -3.191, 11.702], [-10.024, -8.4, 12.184], [-4.162, 3.076, 11.807], [-7.274, -2.954, 12.394], [-8.135, -6.878, 11.618], [-15.881, -6.609, 11.793], [-5.696, -0.903, 12.215], [-7.736, -0.444, 13.37], [-11.504, -5.778, 13.048], [-0.906, -0.376, 12.575], [-9.57, -3.066, 13.353], [-11.778, -8.044, 13.827], [-6.31, 3.046, 13.026], [-13.682, -4.586, 13.52], [-2.038, 1.309, 13.842], [-5.386, -3.599, 13.875], [-10.594, -0.833, 13.222], [-14.164, -7.044, 13.284], [-3.504, -1.142, 13.166], [-16.206, -4.852, 13.473], [-4.804, 1.196, 13.485], [-8.678, -5.796, 13.542], [-21.464, -8.184, 15.463], [-18.222, -5.946, 15.433], [-20.939, -5.633, 15.518], [-23.692, -5.334, 15.548], [-15.066, -3.673, 15.48], [-17.859, -3.339, 15.177], [-20.556, -2.995, 15.399], [-18.782, -8.518, 15.334], [-12.0, -1.43, 15.502], [-14.687, -1.098, 15.448], [-17.35, -0.756, 15.54], [-15.552, -6.267, 15.583], [-8.811, 0.816, 15.483], [-11.491, 1.127, 15.368], [-14.256, 1.496, 15.442], [-12.4, -3.978, 15.388], [-11.118, 3.737, 15.357], [-9.273, -1.743, 15.41], [-20.304, -9.641, 17.365], [-17.135, -7.377, 17.406], [-19.791, -7.076, 17.36], [-22.542, -6.752, 17.406], [-13.998, -5.127, 17.437], [-16.722, -4.769, 17.35], [-19.405, -4.487, 17.381], [-22.095, -4.147, 17.354], [-10.824, -2.853, 17.379], [-13.528, -2.554, 17.358], [-16.214, -2.212, 17.408], [-18.898, -1.945, 17.357], [-7.711, -0.636, 17.426], [-10.407, -0.28, 17.374], [-13.098, 0.022, 17.402], [-15.781, 0.371, 17.387], [-9.986, 2.296, 17.341], [-12.656, 2.59, 17.326], [-21.404, -8.187, 19.331], [-18.26, -5.931, 19.331], [-20.955, -5.609, 19.331], [-23.651, -5.287, 19.331], [-15.116, -3.675, 19.331], [-17.811, -3.353, 19.331], [-20.506, -3.031, 19.331], [-18.709, -8.509, 19.331], [-11.972, -1.42, 19.331], [-14.667, -1.097, 19.331], [-17.362, -0.775, 19.331], [-15.564, -6.253, 19.331], [-8.827, 0.836, 19.331], [-11.523, 1.158, 19.331], [-14.218, 1.481, 19.331], [-12.42, -3.998, 19.331], [-11.074, 3.736, 19.331], [-9.276, -1.742, 19.331], [-20.281, -9.637, 21.248], [-17.136, -7.381, 21.248], [-19.832, -7.059, 21.248], [-22.527, -6.737, 21.248], [-13.992, -5.126, 21.248], [-16.688, -4.803, 21.248], [-19.383, -4.481, 21.248], [-22.079, -4.159, 21.248], [-10.848, -2.87, 21.248], [-13.544, -2.548, 21.248], [-16.239, -2.225, 21.248], [-18.934, -1.903, 21.248], [-7.704, -0.614, 21.248], [-10.4, -0.292, 21.248], [-13.095, 0.031, 21.248], [-15.79, 0.353, 21.248], [-9.951, 2.286, 21.248], [-12.646, 2.609, 21.248]]}, "structure_relaxed_by_DFT": {"cell_angstrom": [[-4.493, 5.801, 0.0], [-13.025, -11.601, 0.0], [0.0, 0.0, 26.748]], "elements": ["Pd", "Pd", "Pd", "Pd", "Pd", "Pd", "Pd", "Pd", "Pd", "Si", "Si", "Si", "Pd", "Pd", "Pd", "Si", "Si", "Si", "Si", "Si", "Si", "Pd", "Pd", "Pd", "Pd", "Pd", "Pd", "Pd", "Pd", "Pd", "Pd", "Pd", "Pd", "Pd", "Pd", "Pd", "Si", "Si", "Si", "Pd", "Pd", "Pd", "Si", "Si", "Si", "Si", "Si", "Si", "Pd", "Pd", "Pd", "Pd", "Pd", "Pd", "Pd", "Pd", "Pd", "Pd", "Pd", "Pd", "Pd", "Pd", "Pd", "Si", "Si", "Si", "Pd", "Pd", "Pd", "Si", "Si", "Si", "Si", "Si", "Si", "Pd", "Pd", "Pd", "Pd", "Pd", "Pd", "Ir", "Ir", "Ir", "Ir", "Ir", "Ir", "Ir", "Ir", "Ir", "Ir", "Ir", "Ir", "Ir", "Ir", "Ir", "Ir", "Ir", "Ir", "Ir", "Ir", "Ir", "Ir", "Ir", "Ir", "Ir", "Ir", "Ir", "Ir", "Ir", "Ir", "Ir", "Ir", "Ir", "Ir", "Ir", "Ir", "Ir", "Ir", "Ir", "Ir", "Ir", "Ir", "Ir", "Ir", "Ir", "Ir", "Ir", "Ir", "Ir", "Ir", "Ir", "Ir", "Ir", "Ir", "Ir", "Ir", "Ir", "Ir", "Ir", "Ir", "Ir", "Ir", "Ir", "Ir", "Ir", "Ir", "Ir", "Ir", "Ir", "Ir", "Ir", "Ir"], "positions_angstrom": [[-10.584, -0.358, 5.5], [-13.428, -6.158, 5.5], [-3.247, -0.358, 5.5], [-15.764, -4.524, 5.825], [-5.583, 1.277, 5.825], [-8.427, -4.524, 5.825], [-11.185, -4.386, 6.166], [-14.029, -10.186, 6.166], [-8.341, 1.415, 6.166], [-9.874, -2.426, 6.376], [-12.718, -8.227, 6.376], [-7.03, 3.374, 6.376], [-12.352, -1.913, 6.878], [-15.196, -7.713, 6.878], [-5.015, -1.913, 6.878], [-13.469, -4.127, 6.707], [-3.288, 1.673, 6.707], [-6.132, -4.127, 6.707], [-9.772, -5.986, 7.255], [-17.109, -5.986, 7.255], [-6.928, -0.186, 7.255], [-10.565, -8.22, 7.457], [-4.877, 3.381, 7.457], [-7.721, -2.42, 7.457], [-9.458, -0.333, 8.05], [-12.302, -6.134, 8.05], [-2.121, -0.333, 8.05], [-15.016, -5.309, 8.306], [-4.834, 0.491, 8.306], [-7.678, -5.309, 8.306], [-10.018, -3.676, 8.591], [-12.862, -9.477, 8.591], [-7.174, 2.124, 8.591], [-12.799, -3.565, 9.062], [-2.618, 2.236, 9.062], [-5.462, -3.565, 9.062], [-11.46, -1.576, 9.264], [-14.304, -7.376, 9.264], [-4.123, -1.576, 9.264], [-9.7, -6.823, 9.676], [-3.905, 4.699, 9.599], [-6.705, -1.12, 9.825], [-10.623, -9.03, 9.816], [-4.986, 2.38, 9.755], [-7.79, -3.315, 9.84], [-11.524, -5.218, 10.355], [-1.325, 0.465, 10.184], [-8.638, 0.567, 10.304], [-9.41, -1.679, 10.641], [-12.406, -7.469, 10.725], [-2.113, -1.802, 10.552], [-13.88, -5.118, 11.256], [-3.861, 0.375, 10.836], [-6.577, -5.229, 10.892], [-12.139, -10.341, 10.912], [-6.578, 1.251, 11.316], [-9.355, -4.536, 11.207], [-11.642, -3.109, 11.736], [-14.571, -9.304, 11.631], [-4.461, -3.12, 11.656], [-9.987, -8.356, 12.206], [-4.083, 3.108, 11.809], [-7.246, -2.921, 12.344], [-8.185, -6.818, 11.6], [-15.84, -6.556, 11.824], [-5.649, -0.868, 12.176], [-7.694, -0.416, 13.313], [-11.488, -5.667, 12.951], [-0.838, -0.354, 12.53], [-9.564, -3.052, 13.267], [-11.722, -7.94, 13.8], [-6.27, 3.061, 12.999], [-13.768, -4.846, 13.708], [-1.865, 1.417, 13.819], [-5.338, -3.483, 13.824], [-10.565, -0.87, 13.138], [-14.209, -7.288, 13.307], [-3.42, -1.093, 13.113], [-16.248, -4.674, 13.428], [-4.783, 1.201, 13.405], [-8.574, -5.63, 13.5], [-21.376, -8.105, 15.41], [-18.151, -5.87, 15.368], [-20.871, -5.537, 15.434], [-23.646, -5.245, 15.473], [-14.993, -3.563, 15.429], [-17.746, -3.256, 15.312], [-20.459, -2.901, 15.335], [-18.688, -8.435, 15.294], [-11.928, -1.34, 15.426], [-14.603, -1.003, 15.38], [-17.28, -0.64, 15.419], [-15.48, -6.163, 15.485], [-8.759, 0.902, 15.405], [-11.425, 1.237, 15.344], [-14.196, 1.597, 15.394], [-12.323, -3.861, 15.34], [-11.037, 3.827, 15.345], [-9.206, -1.662, 15.345], [-20.232, -9.554, 17.294], [-17.059, -7.293, 17.332], [-19.726, -6.984, 17.285], [-22.471, -6.658, 17.324], [-13.936, -5.038, 17.36], [-16.65, -4.696, 17.295], [-19.339, -4.398, 17.308], [-22.029, -4.06, 17.265], [-10.766, -2.763, 17.316], [-13.46, -2.455, 17.291], [-16.148, -2.118, 17.352], [-18.844, -1.834, 17.298], [-7.645, -0.542, 17.352], [-10.34, -0.198, 17.291], [-13.028, 0.118, 17.319], [-15.723, 0.459, 17.299], [-9.909, 2.383, 17.292], [-12.593, 2.684, 17.268], [-21.34, -8.1, 19.264], [-18.196, -5.844, 19.264], [-20.891, -5.522, 19.264], [-23.586, -5.199, 19.264], [-15.052, -3.588, 19.264], [-17.747, -3.266, 19.264], [-20.442, -2.944, 19.264], [-18.644, -8.422, 19.264], [-11.908, -1.332, 19.264], [-14.603, -1.01, 19.264], [-17.298, -0.688, 19.264], [-15.5, -6.166, 19.264], [-8.763, 0.924, 19.264], [-11.459, 1.246, 19.264], [-14.154, 1.568, 19.264], [-12.356, -3.91, 19.264], [-11.01, 3.824, 19.264], [-9.212, -1.654, 19.264], [-20.217, -9.55, 21.182], [-17.072, -7.294, 21.182], [-19.768, -6.972, 21.182], [-22.463, -6.649, 21.182], [-13.928, -5.038, 21.182], [-16.624, -4.716, 21.182], [-19.319, -4.394, 21.182], [-22.014, -4.071, 21.182], [-10.784, -2.782, 21.182], [-13.48, -2.46, 21.182], [-16.175, -2.138, 21.182], [-18.87, -1.816, 21.182], [-7.64, -0.526, 21.182], [-10.335, -0.204, 21.182], [-13.031, 0.118, 21.182], [-15.726, 0.44, 21.182], [-9.887, 2.374, 21.182], [-12.582, 2.696, 21.182]]}, "run_times": ["search of a film's placings with PET-MAD (153 atoms): 190 s on 16 vCPUs (Intel Xeon).", "r²SCAN+rVV10 relaxation of a slab, 6 runs (72 to 153 atoms): 52 to 1,824 s each on 16 vCPUs (AMD EPYC)."]}